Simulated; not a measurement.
{"material": "amorphous Mo₇₉W₂₁", "nominal_atomic_percent": {"Mo": 79.0, "W": 21.0}, "how_its_cells_were_made": "The learned potential PET-MAD-S 1.6 cooled 6 melts of about 100 atoms (starting temperature 2300 to 2700 K) at 19 to 64 K/ps, with its pressure corrected to DFT's, to 45% of their starting temperature, and then to 300 K in a few ps. VASP, in r²SCAN at one k-point, without spin, then relaxed each glass's atoms and volume at 0 K. So fast a quench leaves more disorder than a real glass has, and the composition may really crystallise or unmix.", "cell": "Number 3 of 5. One cell's values scatter about the glass's.", "atoms_in_the_cell": {"Mo": 79, "W": 21}, "structure": {"method": "A learned potential's quench, relaxed in r²SCAN by VASP.", "cubic_cell_side_angstrom": 11.741, "positions_angstrom": {"Mo": [[3.31, 0.76, 1.69], [2.75, 6.62, 8.85], [5.71, 11.42, 0.92], [2.75, 5.63, 4.45], [6.74, 10.0, 8.27], [9.15, 10.34, 9.68], [5.51, 6.45, 4.21], [4.04, 8.91, 7.5], [5.36, 2.21, 2.54], [4.29, 4.89, 2.3], [2.92, 11.58, 11.12], [7.85, 2.71, 6.97], [10.06, 0.44, 2.29], [2.52, 10.12, 2.84], [9.58, 6.62, 6.83], [6.31, 9.08, 2.55], [10.72, 9.77, 0.24], [9.44, 5.74, 9.67], [2.23, 10.18, 5.54], [9.73, 3.27, 1.87], [3.38, 1.63, 6.85], [7.51, 1.85, 1.14], [1.31, 7.67, 3.79], [7.0, 5.35, 8.24], [11.11, 5.26, 0.23], [4.87, 10.92, 3.52], [8.99, 9.23, 6.66], [5.3, 7.7, 9.38], [11.54, 9.8, 3.02], [10.17, 11.72, 4.98], [0.43, 10.43, 10.13], [2.59, 4.4, 7.38], [3.73, 7.64, 2.44], [6.47, 6.63, 1.55], [1.24, 8.95, 8.06], [6.64, 7.49, 6.7], [6.92, 9.16, 11.19], [4.83, 10.88, 9.6], [9.3, 7.5, 11.44], [3.39, 1.05, 4.39], [0.63, 7.33, 10.65], [11.2, 2.52, 3.88], [10.42, 2.16, 6.31], [7.52, 3.19, 9.88], [1.63, 4.38, 10.4], [5.92, 1.65, 5.32], [1.69, 8.8, 0.77], [8.84, 8.43, 1.94], [5.23, 1.7, 11.01], [9.88, 1.07, 11.51], [4.41, 3.72, 4.9], [3.12, 3.01, 0.26], [4.76, 11.19, 6.46], [8.32, 2.23, 4.17], [0.44, 2.73, 1.05], [6.76, 6.13, 10.72], [9.36, 1.44, 8.85], [8.12, 0.01, 6.57], [2.26, 11.42, 8.37], [9.26, 5.93, 2.32], [4.52, 9.11, 0.36], [7.37, 0.26, 10.41], [8.39, 4.59, 0.26], [10.9, 11.3, 7.84], [8.96, 9.76, 4.03], [0.91, 0.54, 6.08], [4.49, 4.71, 9.77], [9.79, 4.13, 7.77], [9.41, 4.51, 4.72], [7.93, 7.12, 4.39], [1.76, 7.19, 6.37], [3.78, 6.45, 11.59], [1.86, 5.71, 1.38], [4.01, 8.41, 4.97], [8.03, 7.85, 8.96], [11.47, 9.37, 5.89], [2.35, 3.16, 2.81], [7.32, 0.06, 3.43], [0.08, 5.1, 5.88]], "W": [[5.23, 3.46, 7.63], [6.51, 9.65, 5.3], [8.31, 10.78, 0.92], [0.21, 5.62, 8.56], [4.51, 6.02, 6.86], [0.65, 11.68, 0.9], [6.91, 4.72, 5.65], [1.55, 3.06, 5.27], [11.39, 7.42, 1.67], [0.75, 1.41, 10.34], [2.87, 8.96, 10.12], [10.59, 8.32, 8.77], [7.11, 4.32, 2.93], [0.12, 5.01, 3.17], [0.76, 2.66, 8.06], [10.62, 3.38, 10.33], [5.75, 4.08, 0.36], [3.2, 2.17, 9.36], [0.99, 0.48, 3.46], [10.47, 7.35, 4.39], [6.12, 1.07, 8.22]]}}, "density": {"method": "The volume that VASP's r²SCAN gave after the learned potential's quench.", "known_error": "Against 31 measured amorphous metals it was 3% high on average, and its root-mean-square error in a change was 9%.", "g_per_cm3": 11.7}, "resistivity": {"method": "Calculated by the Kubo–Greenwood formula, in r²SCAN without spin, by our plane-wave PAW DFT code, at 500 eV on a shifted 3×3×3 mesh. The formula's delta function is broadened to a half-width of 0.1 eV at 1/e of its height. The conductivity is averaged over the axes. The structure is VASP's relaxed one, with no thermal motion, so the temperature enters only by the Fermi function. Spin–orbit coupling, localisation beyond the cell, and a real sample's impurities, voids and surfaces are left out.", "known_error": "It narrowly missed our bar on 93 measured amorphous metals with under 40% of Mn, Fe and Co. It was about 10% low on average, and the root-mean-square error of the logarithm was 26% (32% among films), against 53% for one constant. By a split made afterwards, the 71 that are based on transition metals give 21% against 28%, with 83% of clearly different pairs in the right order, where our bar is 85%. All ten that measure over 300 µΩ cm came out at 0.4 to 0.7 of that. Only one of the 93 held nitrogen, and none was a boride or phosphide of an early transition metal.", "cautions": ["Some of these results are doubtful; see the notes after them."], "at_300_k_microohm_cm": 99.6, "at_other_broadenings_microohm_cm": {"0.05 eV": 103.0, "0.2 eV": 101.0, "0.4 eV": 102.0}, "notes_on_the_results": {"cautions": ["Among the 16 checked alloys that were calculated at under 100 µΩ cm, one constant did nearly as well as this method (27% against 24%), and so good a conductor can need a larger cell."]}}, "density_of_states": {"method": "Our sums over the same levels, in r²SCAN without spin, by our plane-wave PAW DFT code, each broadened by exp(−x²/s²) with s = 0.15 eV, and counting both spins.", "known_error": "It wasn't checked against measurements. A measured Sommerfeld coefficient is larger than the bare one, by the electrons' coupling to vibrations and spins.", "at_the_fermi_level_per_ev_and_atom": 0.82}, "run_times": ["r²SCAN ground state and Kubo–Greenwood sums in our DFT code (100 atoms): 320 s on 16 vCPUs (AMD EPYC)."]}